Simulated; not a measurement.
{"material": "amorphous SiO₂/largely crystalline HfO₂ with an oxide layer of 75% Pr and 25% Sc", "family": "dipole layers between amorphous silica and largely crystalline hafnia", "design": {"dopant": "Pr", "codopant": "Sc", "share": 25}, "added_cations_1e14_per_cm2": {"Pr": 5.44, "Sc": 1.81}, "method": "Learned potentials made this structure. NEP89 quenched the two films, and PET-MAD relaxed them, and then, with every mass set to 25 u, melted the middle of the stack at 5000 K, held it at 3200 K for 4.5 ps, cooled it to 1400 K in 9 ps and then to 100 K, and relaxed it. r²SCAN in our DFT code at 500 eV (PAW, Γ point, dipole correction) then relaxed it for up to 12 steps, towards 0.12 eV/Å. Atoms tagged 0 stayed where the potentials put them, and those tagged 2 moved as one body. The undoped stacks' and crystalline oxides' values were calculated beforehand in our DFT code, with the same PAW files. A threshold shift is the vacuum step of a blank, which is the same stack with a layer of HfO₂, less this stack's. The learned potential is poor for open 4f shells, so it melted La in place of Pr, and only the DFT relaxation tells the two apart. There Pr is trivalent, with its 4f electrons held in the core, so their levels are left out of the gap.", "check_against_measurements": "This method missed its check: for six elements, differences between mean shifts were 0.32 V off, where 0.25 was allowed and predicting no change gives 0.44. That supports a large change's direction, and not its size. The other quantities are unchecked. No measured shift was compared for Pr. Measured with Sc alone, in other stacks: −0.05 V for a whole film of its oxide, with fixed charge taken out (Adachi et al., ECS Transactions 11(4), 157, 2007).", "limits": "There is no silicon channel, gate metal or fixed charge, and the layer was put at the interface by hand. The potentials have no explicit long-range electrostatics. PET-MAD's energies favour large dipoles more than r²SCAN's do, so it probably exaggerates differences between layers. The slab's free faces can set its gap. The melt's height is fixed by an assumed volume for each oxide, which the added thickness mostly repeats.", "note": "This is one small glass. Its step scatters from glass to glass by 0.6 to 1.2 V, depending on the layer, so only the mean of many is a prediction. A state's shares are as our DFT code divides it among the atoms, and another division would give other shares.", "caution": "Some of these results are doubtful; see the notes after them.", "zero_of_the_shifts": "The blank only adds HfO₂ to HfO₂, which should shift nothing, yet its vacuum step lies 0.26 ± 0.05 V from that of the stack with no layer, for an unknown cause. So the zero of these shifts is unsure by about that much, and those from the blank were mostly more negative than the measured ones.", "threshold_shift_of_all_cells_V": {"mean": -0.651, "standard_error": 0.072, "cells": 128, "mean_from_the_stack_with_no_layer": -0.387}, "r2SCAN": {"vacuum_step_hafnia_less_silica_eV": -1.543, "slab_gap_eV": 4.223, "highest_filled_state_shares": {"Si": 0.01, "O": 0.95, "Hf": 0.01, "Pr": 0.02, "Sc": 0.01}, "lowest_empty_state_shares": {"Si": 0.0, "O": 0.39, "Hf": 0.6, "Pr": 0.0, "Sc": 0.0}, "threshold_shift_V": -0.062, "largest_force_left_eV_per_angstrom": 0.083, "dopants": {"Pr": {"effective_coordination_number": 5.99, "oxygen_bond_angstrom": 2.458, "share_of_its_oxygens_on_Si": 0.67, "share_of_its_oxygens_on_Hf": 0.48}, "Sc": {"effective_coordination_number": 4.81, "oxygen_bond_angstrom": 2.076, "share_of_its_oxygens_on_Si": 0.78, "share_of_its_oxygens_on_Hf": 0.33}}, "Si_O_Si_bridges": 37, "oxygens_on_one_Si": 22, "O_O_bonds": 0}, "structure_from_the_learned_potentials": {"cell_angstrom": [10.5, 10.5, 30.0], "elements": "Si Si O O Si O O Si O Si Si Si O O O O Si Si O O O O Si O O O O O Si O Si O O O O O Si O Si O Si O O O O O O O O O Si O Si Si Si Si O Si O O O O O Si Si O O O O O O Si O Hf O Hf O O O O O O O O O Hf O Hf Hf O O O O O O Hf Hf O Hf Hf O O O O O O Hf Hf O Hf Hf Hf O O Hf O Hf O O Hf O Hf O O Hf Hf O Hf O O O O O O Hf O O O O Hf O Hf O O Pr O Pr O Sc O Sc O O O Pr O O Pr Pr Pr O O O O", "tags": "01100001000110100010110101011010010101101011100000010111000111101101010122212111112121121221121211112112222111212221222222221211222111221122111111111111111111111111", "positions_angstrom": [[4.136, 7.156, 6.688], [4.785, 9.926, 15.338], [7.318, 1.953, 10.912], [8.192, 3.64, 9.007], [0.783, 10.255, 6.34], [3.46, 0.611, 9.372], [5.888, 6.121, 8.907], [5.836, 7.721, 12.283], [10.328, 5.417, 8.285], [1.398, 2.364, 6.834], [1.23, 7.497, 6.259], [8.529, 7.11, 13.728], [9.477, 8.344, 13.253], [1.045, 3.868, 6.41], [4.879, 3.247, 11.453], [9.166, 0.664, 9.205], [3.33, 0.616, 7.765], [4.938, 7.411, 9.304], [7.333, 6.99, 12.595], [4.761, 0.127, 7.226], [7.196, 5.449, 18.49], [2.596, 5.794, 15.0], [5.347, 4.935, 7.885], [3.052, 0.829, 12.105], [4.253, 4.158, 8.794], [7.487, 0.357, 20.482], [7.31, 9.97, 7.441], [1.395, 6.357, 10.1], [9.702, 4.403, 12.687], [4.71, 5.647, 6.569], [8.354, 3.089, 10.525], [0.608, 2.029, 8.215], [0.932, 1.259, 5.705], [1.041, 0.58, 10.41], [3.703, 7.352, 8.247], [3.18, 5.036, 11.287], [5.804, 9.42, 7.51], [2.538, 2.762, 10.287], [2.963, 5.38, 16.56], [8.168, 1.87, 7.06], [0.009, 1.52, 9.602], [9.794, 10.191, 6.937], [0.414, 0.743, 14.236], [4.228, 4.326, 16.332], [2.057, 7.033, 12.583], [0.265, 6.257, 5.816], [1.03, 7.616, 7.889], [5.348, 8.243, 6.442], [2.071, 10.156, 7.359], [5.714, 8.797, 9.013], [7.937, 3.423, 7.433], [9.94, 2.611, 10.612], [8.584, 0.428, 7.684], [2.579, 1.163, 10.631], [3.81, 3.786, 10.371], [1.772, 5.855, 11.554], [6.418, 3.913, 7.256], [10.377, 4.962, 6.723], [2.784, 7.264, 5.832], [4.944, 7.352, 10.925], [0.672, 4.778, 12.128], [8.482, 4.298, 11.631], [9.776, 3.125, 13.7], [0.256, 6.779, 9.054], [9.487, 1.542, 14.077], [9.313, 5.641, 13.697], [2.973, 2.084, 7.135], [9.646, 7.683, 9.825], [0.846, 8.879, 5.489], [6.392, 9.247, 12.097], [8.918, 4.305, 6.478], [8.36, 2.323, 16.964], [3.553, 0.308, 24.447], [10.173, 7.306, 22.983], [6.039, 2.056, 22.683], [8.401, 5.586, 20.196], [6.037, 5.556, 22.69], [4.335, 7.327, 20.733], [2.372, 0.54, 20.059], [7.48, 3.572, 20.169], [9.811, 5.635, 18.718], [4.747, 0.306, 20.884], [0.788, 9.054, 22.691], [1.677, 5.97, 19.8], [0.785, 5.557, 22.696], [0.385, 7.378, 19.052], [1.656, 4.652, 17.284], [2.26, 2.057, 24.075], [2.756, 8.931, 17.12], [8.801, 3.805, 24.452], [8.762, 2.062, 22.488], [6.779, 2.881, 17.008], [8.807, 1.466, 15.608], [3.515, 2.063, 22.491], [10.012, 0.251, 20.871], [10.172, 3.806, 22.98], [3.764, 2.018, 20.256], [4.643, 5.305, 18.817], [0.727, 4.054, 19.143], [8.723, 1.914, 20.261], [6.038, 9.055, 22.688], [9.671, 9.122, 18.875], [9.925, 3.982, 20.772], [3.513, 9.054, 22.494], [3.551, 3.806, 24.45], [8.759, 5.555, 22.495], [2.259, 5.555, 24.08], [3.578, 9.248, 20.344], [1.145, 10.292, 17.228], [8.402, 9.136, 20.474], [2.259, 9.054, 24.078], [0.649, 0.182, 19.106], [8.802, 0.309, 24.442], [8.8, 7.306, 24.453], [7.508, 9.054, 24.076], [9.814, 7.281, 20.826], [10.176, 0.306, 22.975], [6.36, 3.805, 24.501], [3.51, 5.555, 22.493], [7.51, 2.057, 24.072], [3.55, 7.305, 24.448], [4.926, 0.307, 22.977], [6.362, 0.308, 24.501], [1.11, 3.804, 24.507], [3.479, 5.419, 20.407], [7.508, 5.555, 24.078], [7.323, 7.491, 20.059], [6.018, 3.814, 18.795], [1.113, 0.307, 24.501], [1.11, 7.308, 24.511], [6.36, 7.306, 24.504], [1.935, 8.904, 15.174], [4.605, 2.311, 18.438], [9.37, 3.582, 17.059], [4.922, 3.806, 22.976], [8.762, 9.052, 22.493], [4.851, 3.755, 20.824], [1.885, 8.737, 19.218], [0.788, 2.058, 22.688], [4.923, 7.304, 22.977], [0.207, 2.122, 19.137], [4.883, 2.277, 16.012], [8.404, 7.299, 15.337], [4.339, 9.156, 18.529], [8.718, 9.251, 11.288], [5.826, 3.012, 14.346], [10.12, 9.31, 15.657], [3.663, 0.272, 16.242], [2.488, 0.617, 14.092], [3.233, 6.852, 17.273], [3.105, 7.668, 14.088], [4.773, 8.469, 16.024], [4.102, 9.738, 13.867], [3.36, 2.308, 14.605], [4.282, 4.448, 13.58], [8.452, 1.389, 18.273], [4.921, 7.003, 13.42], [5.699, 7.262, 18.126], [6.03, 1.245, 12.659], [10.037, 5.487, 16.148], [5.96, 0.526, 15.268], [2.395, 3.564, 20.127], [0.435, 7.496, 17.029], [8.517, 0.745, 13.078]]}, "structure_after_r2SCAN": {"cell_angstrom": [10.5, 10.5, 30.0], "elements": "Si Si O O Si O O Si O Si Si Si O O O O Si Si O O O O Si O O O O O Si O Si O O O O O Si O Si O Si O O O O O O O O O Si O Si Si Si Si O Si O O O O O Si Si O O O O O O Si O Hf O Hf O O O O O O O O O Hf O Hf Hf O O O O O O Hf Hf O Hf Hf O O O O O O Hf Hf O Hf Hf Hf O O Hf O Hf O O Hf O Hf O O Hf Hf O Hf O O O O O O Hf O O O O Hf O Hf O O Pr O Pr O Sc O Sc O O O Pr O O Pr Pr Pr O O O O", "tags": "01100001000110100010110101011010010101101011100000010111000111101101010122212111112121121221121211112112222111212221222222221211222111221122111111111111111111111111", "positions_angstrom": [[4.136, 7.156, 6.688], [4.936, 9.88, 15.119], [7.293, 1.908, 10.808], [8.192, 3.64, 9.007], [0.783, 10.255, 6.34], [3.46, 0.611, 9.372], [5.888, 6.121, 8.907], [5.92, 7.722, 12.211], [10.328, 5.417, 8.285], [1.398, 2.364, 6.834], [1.23, 7.497, 6.259], [8.629, 7.139, 13.598], [9.582, 8.366, 13.133], [1.045, 3.868, 6.41], [4.88, 3.197, 11.38], [9.166, 0.664, 9.205], [3.33, 0.616, 7.765], [4.938, 7.411, 9.304], [7.422, 7.011, 12.496], [4.761, 0.127, 7.226], [7.249, 5.477, 18.159], [2.646, 5.764, 14.696], [5.347, 4.935, 7.885], [3.135, 0.835, 12.042], [4.253, 4.158, 8.794], [7.527, 0.369, 20.149], [7.31, 9.97, 7.441], [1.479, 6.312, 9.979], [9.73, 4.403, 12.548], [4.71, 5.647, 6.569], [8.324, 3.061, 10.502], [0.608, 2.029, 8.215], [0.932, 1.259, 5.705], [1.038, 0.592, 10.413], [3.703, 7.352, 8.247], [3.221, 5.027, 11.274], [5.804, 9.42, 7.51], [2.507, 2.773, 10.262], [3.066, 5.384, 16.246], [8.168, 1.87, 7.06], [0.008, 1.528, 9.601], [9.794, 10.191, 6.937], [0.502, 0.747, 14.026], [4.365, 4.382, 16.024], [2.045, 7.1, 12.409], [0.265, 6.257, 5.816], [1.03, 7.616, 7.889], [5.348, 8.243, 6.442], [2.071, 10.156, 7.359], [5.714, 8.797, 9.013], [7.937, 3.423, 7.433], [9.922, 2.611, 10.608], [8.584, 0.428, 7.684], [2.575, 1.175, 10.608], [3.798, 3.77, 10.339], [1.804, 5.858, 11.452], [6.418, 3.913, 7.256], [10.377, 4.962, 6.723], [2.784, 7.264, 5.832], [4.949, 7.358, 10.916], [0.682, 4.79, 11.978], [8.436, 4.29, 11.586], [9.848, 3.138, 13.564], [0.256, 6.779, 9.054], [9.58, 1.537, 13.859], [9.385, 5.66, 13.557], [2.973, 2.084, 7.135], [9.675, 7.669, 9.846], [0.846, 8.879, 5.489], [6.464, 9.246, 11.992], [8.918, 4.305, 6.478], [8.493, 2.345, 16.702], [3.594, 0.33, 24.08], [10.214, 7.327, 22.616], [6.08, 2.078, 22.316], [8.46, 5.622, 19.834], [6.078, 5.577, 22.323], [4.379, 7.341, 20.362], [2.43, 0.576, 19.691], [7.545, 3.593, 19.824], [9.855, 5.695, 18.326], [4.793, 0.342, 20.528], [0.829, 9.076, 22.324], [1.714, 5.987, 19.44], [0.826, 5.578, 22.329], [0.441, 7.404, 18.714], [1.757, 4.657, 16.951], [2.301, 2.078, 23.708], [2.784, 8.93, 16.842], [8.842, 3.826, 24.085], [8.803, 2.083, 22.12], [6.93, 2.926, 16.736], [8.906, 1.439, 15.379], [3.556, 2.085, 22.124], [10.048, 0.23, 20.519], [10.214, 3.828, 22.613], [3.814, 2.044, 19.885], [4.674, 5.319, 18.465], [0.75, 4.062, 18.768], [8.76, 1.922, 19.93], [6.079, 9.077, 22.321], [9.719, 9.135, 18.477], [9.979, 4.055, 20.409], [3.554, 9.076, 22.127], [3.592, 3.827, 24.082], [8.8, 5.576, 22.128], [2.3, 5.576, 23.713], [3.622, 9.284, 20.004], [1.232, 10.355, 16.912], [8.456, 9.158, 20.101], [2.3, 9.076, 23.711], [0.693, 0.212, 18.771], [8.843, 0.33, 24.075], [8.841, 7.327, 24.086], [7.549, 9.076, 23.709], [9.854, 7.314, 20.471], [10.217, 0.328, 22.608], [6.401, 3.826, 24.134], [3.551, 5.576, 22.126], [7.551, 2.078, 23.705], [3.591, 7.326, 24.081], [4.967, 0.328, 22.61], [6.404, 0.329, 24.134], [1.151, 3.826, 24.14], [3.509, 5.432, 20.042], [7.549, 5.576, 23.711], [7.37, 7.523, 19.703], [6.087, 3.862, 18.462], [1.154, 0.328, 24.134], [1.151, 7.329, 24.144], [6.401, 7.328, 24.137], [2.031, 8.964, 14.873], [4.688, 2.326, 18.066], [9.558, 3.561, 16.842], [4.963, 3.827, 22.609], [8.803, 9.074, 22.126], [4.903, 3.774, 20.46], [1.924, 8.77, 18.918], [0.829, 2.079, 22.321], [4.964, 7.325, 22.61], [0.259, 2.137, 18.882], [4.994, 2.246, 15.785], [8.529, 7.326, 15.207], [4.378, 9.194, 18.213], [8.744, 9.345, 11.215], [5.964, 2.968, 14.143], [10.179, 9.331, 15.408], [3.762, 0.209, 15.977], [2.571, 0.577, 14.013], [3.331, 6.87, 16.919], [3.178, 7.672, 13.851], [4.991, 8.438, 15.795], [4.257, 9.703, 13.65], [3.469, 2.302, 14.445], [4.44, 4.474, 13.444], [8.551, 1.352, 17.97], [5.038, 6.96, 13.349], [5.718, 7.284, 17.823], [5.941, 1.21, 12.511], [10.206, 5.505, 15.855], [6.077, 0.512, 15.064], [2.452, 3.58, 19.714], [0.64, 7.543, 16.701], [8.624, 0.73, 12.859]]}, "notes_on_the_results": {"known_limit": "Where our DFT code holds a lanthanide's 4f shell in the core, it uses pslibrary's PAW files with an added f projector. That projector was set by agreement with VASP, so a repeat in VASP isn't wholly independent. "}, "run_times": ["melt and quench of 2 cells with the learned potential PET-MAD, 64 runs (164 atoms): 2,229 to 6,141 s each on 4 vCPUs (AMD EPYC, Intel Xeon).", "r²SCAN relaxation in our DFT code, 128 runs (164 atoms): 141 to 1,591 s each on 16 vCPUs (AMD EPYC, Intel Xeon).", "HSE06 single point in our DFT code, 4 runs (164 atoms): 401 to 1,098 s each on 16 vCPUs (AMD EPYC, Intel Xeon)."]}